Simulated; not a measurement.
{"formula": "K3PbNp3S8", "space_group": "R-3m", "property": "relaxed structure and formation energy", "method": {"name": "r²SCAN+rVV10", "program": "dft", "known_error": "On compounds of Pa to Cm in our tests, with or without rVV10, it missed over 50 measured formation enthalpies by 0.07 to 0.08 eV per atom and 147 volumes by 2.2% on average."}, "notes": ["A learned potential took the relaxation's first steps, and DFT finished it. No distortion of lower symmetry was looked for, except any that an order of spins or orbitals brings, so the crystal may be unstable against one.", "The values with spin–orbit coupling rest on a further run, with no atom moved and the spins started along c. All the others leave it out. With Pa to Cm we haven't tested the coupling's effect on the formation energy against measurement, and it can differ much between functionals and between programs.", "The hull is built from a list of measured and predicted phases of these elements, in the same method. Most of those were relaxed by a learned potential and then loosely by DFT, which in a few left the potential's cell as it was.", "In our tests the cohesive energies of Th to Cm missed by up to 1 eV per atom.", "Without spin–orbit coupling, which lowers free atoms of Tl, Pb, Bi and Po, the cohesive energy is too high.", "A label such as S1 counts that element's sites, in the structure's order.", "The formation energy is relative to bcc K, fcc Pb, α-Np and orthorhombic S₈.", "Our list of phases has no other structure of this formula, so none was compared.", "A partly filled 5f shell has several states in r²SCAN, and a calculation can end in one that is up to 0.1 eV per atom above the lowest, with another gap and another ranking of the magnetic orders.", "The moments on neptunium are the spins alone, without the orbital moment, which opposes the spin and is usually as large or larger. The real moments on neptunium, and their order, may be quite different, or they may vanish.", "Neptunium has no stable isotope, so this crystal is radioactive.", "r²SCAN+rVV10 can give a metal moments that are too large, or that the real one lacks, and can choose the wrong order."], "caution": "Some of these results are doubtful; see the notes after them.", "values": {"formation_energy_eV_per_atom": -1.665, "energy_above_hull_meV_per_atom": 38, "cohesive_energy_eV_per_atom": 4.68, "band_gap_eV": 0.0, "states_at_fermi_level_per_eV_per_atom": 0.29, "unenhanced_sommerfeld_coefficient_mJ_per_K2_per_mol_of_atoms": 0.69, "density_g_per_cm3": 5.1, "volume_Å3_per_atom": 28.05, "magnetic_order": "ferromagnetic", "kind_of_order_is_decided_in_this_method": false, "net_moment_μB_per_formula_unit": 10.0, "formation_energy_with_spin_orbit_eV_per_atom": -1.634, "band_gap_with_spin_orbit_eV": 0.0, "states_at_fermi_level_with_spin_orbit_per_eV_per_atom": 0.33, "dimensions_of_bonding": 3, "is_polar": false, "nearest_neighbours_Å": {"Np–S": 2.72, "Pb–S": 2.92, "K–S": 3.17}, "neighbours": {"K": "6 S (2 at 3.17 and 4 at 3.25 Å) [KS₆ octahedron, angles 79 to 101°]", "Pb": "6 S at 2.92 Å [PbS₆ octahedron, angles 83 to 97°]", "Np": "6 S (4 at 2.72 and 2 at 2.80 Å) [NpS₆ octahedron, angles 84 to 96°]", "S1": "3 Np at 2.80 Å and 3 K at 3.17 Å", "S2": "2 Np at 2.72 Å, 1 Pb at 2.92 Å and 2 K at 3.25 Å"}, "lowest_mixture_of_other_formulas": [{"formula": "K2NpS3", "space_group": "C2/m", "share_of_atoms": 0.6, "formation_energy_eV_per_atom": -1.769, "structure_is_from": "Alexandria"}, {"formula": "Np3S5", "space_group": "Pnma", "share_of_atoms": 0.267, "formation_energy_eV_per_atom": -2.07, "structure_is_from": "the Materials Project"}, {"formula": "PbS", "space_group": "Fm-3m", "share_of_atoms": 0.133, "formation_energy_eV_per_atom": -0.671, "structure_is_from": "the Materials Project"}], "energy_above_that_mixture_meV_per_atom": 38}, "structure": {"cell": {"a": 8.213, "c": 21.608}, "sites": [["K", "9d", 0.5, 0, 0.5], ["Pb", "3a", 0, 0, 0], ["Np", "9e", 0.5, 0, 0], ["S", "6c", 0, 0, 0.2644], ["S", "18h", 0.1555, 0.8445, 0.5988]], "relaxed_in": "r²SCAN+rVV10", "before_relaxation": {"source": "a calculated one from the Alexandria database", "space_group": "R-3m", "cell": {"a": 8.21, "c": 21.971}, "sites": [["K", "9d", 0.5, 0, 0.5], ["Pb", "3a", 0, 0, 0], ["Np", "9e", 0.5, 0, 0], ["S", "6c", 0, 0, 0.2669], ["S", "18h", 0.1541, 0.8459, 0.6004]]}}, "notes_on_the_results": {"notes": ["The states at the Fermi level are averaged over about 0.1 eV. Its bands overlap so little that this average may be what gives it most of them, so they and the Sommerfeld coefficient are only rough.", "Another state ties with parallel spins, which are shown by convention.", "Through its 6 S, Pb shares edges with 6 Np. Through its 6 S, Np shares edges with 2 Pb and 4 Np. That count leaves out K.", "The magnetic order is undecided, since the lowest states are too close to rank with confidence.", "The gap depends on the order: in r²SCAN+rVV10 and on the same k-points, another state, with opposed spins and no net moment, has a gap of 0.38 eV.", "Any gap is under 0.05 eV, as the valence and conduction bands touch or nearly do. r²SCAN puts the filled 5f levels of neptunium too high and the empty ones too low, which can close a gap, and then makes its magnetic order unreliable.", "With spin–orbit coupling any gap is at most 0.05 eV."]}, "run_times": {"relaxation_and_ground_state": ["The learned potential PET-OMat, first guess at the structure, which DFT may not use (15 atoms): 9 s on 4 vCPUs (AMD EPYC).", "r²SCAN+rVV10 single point (15 atoms, 3×3×3 k-mesh, spin-polarised): 3.9 min on 4 vCPUs (Intel Xeon).", "r²SCAN+rVV10 single point, 13 runs (spin-polarised): from 39 s (15 atoms, 256 k-points, light settings) to 17 min (30 atoms, 200 k-points) on 16 vCPUs, summing to 38 min.", "r²SCAN+rVV10 single point, 3 runs (spin-polarised): from 32 min (60 atoms, 64 k-points, light settings) to 62 min (60 atoms, 100 k-points) on 32 vCPUs (Intel Xeon), summing to 2.4 h.", "r²SCAN+rVV10 relaxation, 6 runs (spin-polarised): from 3.9 min (15 atoms, 98 k-points, 6 steps) to 28 min (30 atoms, 49 k-points, 5 steps) on 16 vCPUs, summing to 90 min.", "r²SCAN+rVV10 relaxation, 3 runs (spin-polarised): from 30 min (30 atoms, 64 k-points, 5 steps) to 2.6 h (60 atoms, 24 k-points, 6 steps) on 32 vCPUs (Intel Xeon), summing to 5.5 h.", "r²SCAN+rVV10 relaxation, with its SCF unconverged, 3 runs (spin-polarised): from 9.4 min (30 atoms, 64 k-points) to 31 min (60 atoms, 100 k-points) on 16 vCPUs, summing to 63 min.", "r²SCAN+rVV10 single point, with its SCF unconverged (60 atoms, 100 k-points, spin-polarised): 56 min on 16 vCPUs (Intel Xeon).", "r²SCAN+rVV10 single point with band energies, 4 runs (15 atoms, 400 k-points, spin-polarised): from 58 s (bands at 14 k-points) to 4.2 min (bands at 18 k-points) on 16 vCPUs, summing to 12 min.", "r²SCAN+rVV10 single point with density of states (15 atoms, 4×4×4 k-mesh, 8×8×8 k-mesh for the density of states, spin-polarised): 35 s on 16 vCPUs (AMD EPYC).", "r²SCAN+rVV10+SOC single point with density of states (15 atoms, 4×4×4 k-mesh, 8×8×8 k-mesh for the density of states): 2.5 min on 16 vCPUs (AMD EPYC).", "r²SCAN+rVV10+SOC single point with band energies (15 atoms, 4×4×4 k-mesh, bands at 11 k-points): 4.6 min on 16 vCPUs (Intel Xeon).", "Together these used 325 vCPU-hours."]}}